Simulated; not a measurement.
{"formula": "Fr2Au2Tl", "space_group": "C2/c", "property": "Mössbauer parameters", "of": {"nucleus": "197Au"}, "method": {"name": "r²SCAN", "program": "dft", "known_error": "Those of linear gold(I) were 11 to 38% too small, and those of square-planar gold(III) up to 1.9 mm/s off, most of all where the measured one is near zero."}, "notes": ["Spin–orbit coupling is left out, which can move the gradients at and beside Au and Tl. In our tests it moved some heavy elements' by next to nothing, and Bi's in Bi₂Se₃ by over half.", "The line was fitted to shifts from −1.47 to +2.45 mm/s, so one outside that range may be further off.", "The remaining notes are on the crystal's structure and ground state.", "Nearly all the compounds of Fr from which the hull is built are copies of like elements' compounds, so a missing competing phase is likelier than usual."], "values": {"sites": {"Au": {"isomer_shift_mm_per_s": null, "quadrupole_splitting_mm_per_s": 1.76, "Vzz_1e21_V_per_m2": 16.0, "asymmetry": 0.48, "Vzz_axis": "at 90° to its shortest bond (to Au)"}}}, "structure": {"cell": {"a": 12.134, "b": 7.23, "c": 8.923, "beta": 104.19}, "sites": [["Fr", "8f", 0.1439, 0.1344, 0.1312], ["Au", "8f", 0.1452, 0.3573, 0.4936], ["Tl", "4e", 0, 0.5923, 0.25]], "relaxed_in": "r²SCAN", "starting_structure": "a guess, made by putting other elements into another crystal's structure, with its cell estimated from like compounds, by learned potentials and a fit to DFT's volumes"}, "ground_state": {"method": "r²SCAN", "program": "dft", "energy_above_hull_meV_per_atom": 40, "magnetic_order": "none"}, "notes_on_the_results": {"notes": ["The parameters are for atoms at rest. Velocities are for the γ ray of 77.3 keV. The splitting has the sign of eQVzz, for the ground level's tabulated quadrupole moment Q of +547 mb (Stone, IAEA, INDC(NDS)-0833, 2021).", "At Au the isomer shift comes out as +6.38 mm/s.", "By Löwdin's projections in the DFT code, Au's d orbitals hold 9.85 electrons, and dxy + dx²−y² − (dxz + dyz)/2 − dz² is −0.04, with z along the axis of Vzz. These counts move charge from anions to cations, so they compare only between sites with like neighbours, and to about 0.03 electron. A positive imbalance makes Vzz more positive, but uneven p orbitals, which aren't counted, often outweigh it.", "The isomer shift is against a source in Pt, from the density at the nucleus by a straight line that is fitted to the measured shifts of 12 sites. It misses those by nearly a fifth of their range, so the shift isn't given as a value."]}, "run_times": {"this_property": ["r²SCAN single point with electric field gradients (10 atoms, 1,152 k-points): 90 s on 16 vCPUs (Intel Xeon).", "r²SCAN single point with electric field gradients on a coarser k-mesh as a check (10 atoms, 540 k-points): 34 s on 16 vCPUs (Intel Xeon).", "r²SCAN single point (10 atoms, 240 k-points): 29 s on 16 vCPUs (Intel Xeon).", "Together these used 41 vCPU-minutes."]}}